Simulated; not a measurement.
{"series": "H beside B on the Si site of Si in a stack of Si₀.₇₅Ge₀.₂₅ on Si(001), by its depth at interface 1, the (001) interface of Si₀.₇₅Ge₀.₂₅ under Si", "what_changes": "its depth, and with it the local bonds and strain, which differ from site to site", "about": "These values are gathered from the members' own records, and the series may have further members that aren't given here. A pair of members is compared in the methods that have both. The methods disagree on it if two put it in opposite orders, each by more than any stated margin, and it's otherwise too close to tell if one is within that margin. Signs are counted likewise. A percentage is null where the mean size is within the margin. Agreement between methods doesn't show that they're right.", "quantities": [{"quantity": "the binding energy against the free atoms or radicals, in eV, with the Fermi level at mid-gap in Si₀.₇₅Ge₀.₂₅", "methods_and_checks": ["Plane-wave PAW DFT, with waves that fade out about a cutoff of 510 eV and end at 561, the one k-point (¼, ¼, ¼) and 0.01 eV of Gaussian smearing. The meta-GGA r²SCAN and the screened hybrid HSE06 each relaxed all the atoms, at a fixed lattice. The learned potential PET-MAD proposed the forms. Each defect is in its lowest held charge, and a group such as OH is whole unless a note says otherwise. A layer's band edges are calculated apart, in the same functional on a k-mesh, and lined up by the potential at its inner atoms. They are the bulk material's, and lack a thin layer's confinement, though a monolayer's are those of the lone sheet. A crystal's have r²SCAN's shift from spin–orbit coupling, which nothing else has, and a glass's lie in the tails of its bands. Against 10 measured activation energies of H₂'s reaction with dangling bonds and of the H's loss, with zero-point terms, HSE06 was 0.35 eV off on average (16% of their size). That missed our marks, but beat predicting no change between like cases. The others' mean misses were: HISS 0.36 eV (17%), r²SCAN 0.39 eV (18%). At the Si and Ge of a channel, its barriers counted from H₂ in the gas were on average 0.33 eV too low (21%), and its energies to free an H atom 0.48 eV too high (18%). Some of the measured barriers count from H₂ dissolved in the oxide, which could move that first error by 0.1 eV (6%) either way. Those are all in Si, SiGe, SiC or SiO₂, and no other material's, passivant's or step's energy was checked. r²SCAN's anharmonic X–H stretches were on average 2.6% from 12 measured ones, some of them on free surfaces. That failed our check, as it did no better between like cases than predicting no change. Against 10 measured levels of dangling bonds at Si and SiC under SiO₂, HSE06 was 0.58 eV off on average (28% of the gap). That failed our check, as it did no better between like cases than predicting no change. On Si its +1/0 levels were on average 0.31 eV too low (28%), and its 0/−1 levels 0.13 eV too high (12%). On SiC those of a C adatom over a second-layer C, which may not be the measured centre, were 2.01 eV too high (62%). Against 46 measured levels of main-group defects in bulk crystals, placed in the middle of such stacks' channels, HSE06 gave a value for 43, and was 0.13 eV off on average (7% of the gap). That missed our marks, but beat predicting no change between like cases. Against 24 measured levels of transition metals placed likewise, HSE06 was 0.18 eV off on average (13% of the gap). That passed our check. Against 7 measured valence offsets of heterojunctions, HSE06 was 0.12 eV off on average (23% of their size). That missed our marks, but beat predicting no change between like cases. HSE06's isotropic hyperfine couplings were a median of 22% from 9 measured ones. That missed our marks, but beat predicting no change between like cases. For Si₀.₇₅Ge₀.₂₅ on Si(001), the HSE06 barrier for holes from Si₀.₇₅Ge₀.₂₅ into Si, as a mean over its interfaces, is 0.04 eV (21%) over the median of 4 laboratories' measurements."], "members": [{"member": "at a depth of 0.7 Å (Si125, which was bonded to four Si)", "note": "At mid-gap HSE06 has the charge −1 when bare, and 0 with the passivant. In HSE06's charge −1 and −2 the passivant isn't bonded to B241, as it is in the rest. A level between the two sorts moves the passivant, which may have a barrier.", "HSE06": 1.56, "HISS": 1.7, "r²SCAN": 1.6}, {"member": "at a depth of 3.4 Å (Si145, which was bonded to four Si)", "note": "At mid-gap HSE06 has the charge −1 when bare, and 0 with the passivant. In HSE06's charge −1 and −2 the passivant isn't bonded to B241, as it is in the rest. A level between the two sorts moves the passivant, which may have a barrier.", "HSE06": 1.55, "HISS": 1.7, "r²SCAN": 1.6}, {"member": "at a depth of 7.5 Å (Si180, which was bonded to four Si)", "note": "At mid-gap HSE06 has the charge −1 when bare, and 0 with the passivant. In HSE06's charge −1 and −2 the passivant isn't bonded to B241, as it is in the rest. A level between the two sorts moves the passivant, which may have a barrier.", "HSE06": 1.54, "HISS": 1.69, "r²SCAN": 1.59}], "agreement": {"margin": 0.05, "all methods": {"on_each_member's_sign": {"agree": 3, "disagree": 0}, "on_each_pair's_order": {"agree": 0, "disagree": 0, "too_close_to_tell": 3}}, "HISS against HSE06": {"on_each_member's_sign": {"agree": 3, "disagree": 0}, "on_each_pair's_order": {"agree": 0, "disagree": 0, "too_close_to_tell": 3}, "mean_difference": 0.147, "mean_absolute_difference_as_percent_of_the_mean_size": 9.5, "mean_absolute_difference_in_changes_between_members_as_percent_of_their_mean_size": null}, "r²SCAN against HSE06": {"on_each_member's_sign": {"agree": 3, "disagree": 0}, "on_each_pair's_order": {"agree": 0, "disagree": 0, "too_close_to_tell": 3}, "mean_difference": 0.0467, "mean_absolute_difference_as_percent_of_the_mean_size": 3.0, "mean_absolute_difference_in_changes_between_members_as_percent_of_their_mean_size": null}}}, {"quantity": "the energy that passivation takes up, in eV, with atoms exchanged with their elements and the Fermi level at mid-gap in Si₀.₇₅Ge₀.₂₅", "methods_and_checks": ["Plane-wave PAW DFT, with waves that fade out about a cutoff of 510 eV and end at 561, the one k-point (¼, ¼, ¼) and 0.01 eV of Gaussian smearing. The meta-GGA r²SCAN and the screened hybrid HSE06 each relaxed all the atoms, at a fixed lattice. The learned potential PET-MAD proposed the forms. Each defect is in its lowest held charge, and a group such as OH is whole unless a note says otherwise. A layer's band edges are calculated apart, in the same functional on a k-mesh, and lined up by the potential at its inner atoms. They are the bulk material's, and lack a thin layer's confinement, though a monolayer's are those of the lone sheet. A crystal's have r²SCAN's shift from spin–orbit coupling, which nothing else has, and a glass's lie in the tails of its bands. Against 10 measured activation energies of H₂'s reaction with dangling bonds and of the H's loss, with zero-point terms, HSE06 was 0.35 eV off on average (16% of their size). That missed our marks, but beat predicting no change between like cases. The others' mean misses were: HISS 0.36 eV (17%), r²SCAN 0.39 eV (18%). At the Si and Ge of a channel, its barriers counted from H₂ in the gas were on average 0.33 eV too low (21%), and its energies to free an H atom 0.48 eV too high (18%). Some of the measured barriers count from H₂ dissolved in the oxide, which could move that first error by 0.1 eV (6%) either way. Those are all in Si, SiGe, SiC or SiO₂, and no other material's, passivant's or step's energy was checked. r²SCAN's anharmonic X–H stretches were on average 2.6% from 12 measured ones, some of them on free surfaces. That failed our check, as it did no better between like cases than predicting no change. Against 10 measured levels of dangling bonds at Si and SiC under SiO₂, HSE06 was 0.58 eV off on average (28% of the gap). That failed our check, as it did no better between like cases than predicting no change. On Si its +1/0 levels were on average 0.31 eV too low (28%), and its 0/−1 levels 0.13 eV too high (12%). On SiC those of a C adatom over a second-layer C, which may not be the measured centre, were 2.01 eV too high (62%). Against 46 measured levels of main-group defects in bulk crystals, placed in the middle of such stacks' channels, HSE06 gave a value for 43, and was 0.13 eV off on average (7% of the gap). That missed our marks, but beat predicting no change between like cases. Against 24 measured levels of transition metals placed likewise, HSE06 was 0.18 eV off on average (13% of the gap). That passed our check. Against 7 measured valence offsets of heterojunctions, HSE06 was 0.12 eV off on average (23% of their size). That missed our marks, but beat predicting no change between like cases. HSE06's isotropic hyperfine couplings were a median of 22% from 9 measured ones. That missed our marks, but beat predicting no change between like cases. For Si₀.₇₅Ge₀.₂₅ on Si(001), the HSE06 barrier for holes from Si₀.₇₅Ge₀.₂₅ into Si, as a mean over its interfaces, is 0.04 eV (21%) over the median of 4 laboratories' measurements."], "members": [{"member": "at a depth of 0.7 Å (Si125, which was bonded to four Si)", "note": "At mid-gap HSE06 has the charge −1 when bare, and 0 with the passivant. In HSE06's charge −1 and −2 the passivant isn't bonded to B241, as it is in the rest. A level between the two sorts moves the passivant, which may have a barrier.", "HSE06": 0.71, "HISS": 0.56, "r²SCAN": 0.73}, {"member": "at a depth of 3.4 Å (Si145, which was bonded to four Si)", "note": "At mid-gap HSE06 has the charge −1 when bare, and 0 with the passivant. In HSE06's charge −1 and −2 the passivant isn't bonded to B241, as it is in the rest. A level between the two sorts moves the passivant, which may have a barrier.", "HSE06": 0.71, "HISS": 0.57, "r²SCAN": 0.74}, {"member": "at a depth of 7.5 Å (Si180, which was bonded to four Si)", "note": "At mid-gap HSE06 has the charge −1 when bare, and 0 with the passivant. In HSE06's charge −1 and −2 the passivant isn't bonded to B241, as it is in the rest. A level between the two sorts moves the passivant, which may have a barrier.", "HSE06": 0.72, "HISS": 0.57, "r²SCAN": 0.75}], "agreement": {"margin": 0.05, "all methods": {"on_each_member's_sign": {"agree": 3, "disagree": 0}, "on_each_pair's_order": {"agree": 0, "disagree": 0, "too_close_to_tell": 3}}, "HISS against HSE06": {"on_each_member's_sign": {"agree": 3, "disagree": 0}, "on_each_pair's_order": {"agree": 0, "disagree": 0, "too_close_to_tell": 3}, "mean_difference": -0.147, "mean_absolute_difference_as_percent_of_the_mean_size": 20.6, "mean_absolute_difference_in_changes_between_members_as_percent_of_their_mean_size": null}, "r²SCAN against HSE06": {"on_each_member's_sign": {"agree": 3, "disagree": 0}, "on_each_pair's_order": {"agree": 0, "disagree": 0, "too_close_to_tell": 3}, "mean_difference": 0.0267, "mean_absolute_difference_as_percent_of_the_mean_size": 3.7, "mean_absolute_difference_in_changes_between_members_as_percent_of_their_mean_size": null}}}, {"quantity": "the level 0/−1 with the passivant, in eV over the valence edge of Si₀.₇₅Ge₀.₂₅", "methods_and_checks": ["Plane-wave PAW DFT, with waves that fade out about a cutoff of 510 eV and end at 561, the one k-point (¼, ¼, ¼) and 0.01 eV of Gaussian smearing. The meta-GGA r²SCAN and the screened hybrid HSE06 each relaxed all the atoms, at a fixed lattice. The learned potential PET-MAD proposed the forms. Each defect is in its lowest held charge, and a group such as OH is whole unless a note says otherwise. A layer's band edges are calculated apart, in the same functional on a k-mesh, and lined up by the potential at its inner atoms. They are the bulk material's, and lack a thin layer's confinement, though a monolayer's are those of the lone sheet. A crystal's have r²SCAN's shift from spin–orbit coupling, which nothing else has, and a glass's lie in the tails of its bands. Against 10 measured activation energies of H₂'s reaction with dangling bonds and of the H's loss, with zero-point terms, HSE06 was 0.35 eV off on average (16% of their size). That missed our marks, but beat predicting no change between like cases. The others' mean misses were: HISS 0.36 eV (17%), r²SCAN 0.39 eV (18%). At the Si and Ge of a channel, its barriers counted from H₂ in the gas were on average 0.33 eV too low (21%), and its energies to free an H atom 0.48 eV too high (18%). Some of the measured barriers count from H₂ dissolved in the oxide, which could move that first error by 0.1 eV (6%) either way. Those are all in Si, SiGe, SiC or SiO₂, and no other material's, passivant's or step's energy was checked. r²SCAN's anharmonic X–H stretches were on average 2.6% from 12 measured ones, some of them on free surfaces. That failed our check, as it did no better between like cases than predicting no change. Against 10 measured levels of dangling bonds at Si and SiC under SiO₂, HSE06 was 0.58 eV off on average (28% of the gap). That failed our check, as it did no better between like cases than predicting no change. On Si its +1/0 levels were on average 0.31 eV too low (28%), and its 0/−1 levels 0.13 eV too high (12%). On SiC those of a C adatom over a second-layer C, which may not be the measured centre, were 2.01 eV too high (62%). Against 46 measured levels of main-group defects in bulk crystals, placed in the middle of such stacks' channels, HSE06 gave a value for 43, and was 0.13 eV off on average (7% of the gap). That missed our marks, but beat predicting no change between like cases. Against 24 measured levels of transition metals placed likewise, HSE06 was 0.18 eV off on average (13% of the gap). That passed our check. Against 7 measured valence offsets of heterojunctions, HSE06 was 0.12 eV off on average (23% of their size). That missed our marks, but beat predicting no change between like cases. HSE06's isotropic hyperfine couplings were a median of 22% from 9 measured ones. That missed our marks, but beat predicting no change between like cases. For Si₀.₇₅Ge₀.₂₅ on Si(001), the HSE06 barrier for holes from Si₀.₇₅Ge₀.₂₅ into Si, as a mean over its interfaces, is 0.04 eV (21%) over the median of 4 laboratories' measurements."], "members": [{"member": "at a depth of 0.7 Å (Si125, which was bonded to four Si)", "note": "In HSE06 these two charges are never the lowest together. In HSE06's charge −1 and −2 the passivant isn't bonded to B241, as it is in the rest. A level between the two sorts moves the passivant, which may have a barrier.", "HSE06": 1.67, "HISS": 2.09, "TASK": 1.67, "r²SCAN": 1.4}, {"member": "at a depth of 3.4 Å (Si145, which was bonded to four Si)", "note": "In HSE06 these two charges are never the lowest together. In HSE06's charge −1 and −2 the passivant isn't bonded to B241, as it is in the rest. A level between the two sorts moves the passivant, which may have a barrier.", "HSE06": 1.68, "HISS": 2.1, "TASK": 1.68, "r²SCAN": 1.41}, {"member": "at a depth of 7.5 Å (Si180, which was bonded to four Si)", "note": "In HSE06 these two charges are never the lowest together. In HSE06's charge −1 and −2 the passivant isn't bonded to B241, as it is in the rest. A level between the two sorts moves the passivant, which may have a barrier.", "HSE06": 1.67, "HISS": 2.09, "TASK": 1.67, "r²SCAN": 1.41}], "agreement": {"margin": 0.05, "HISS against HSE06": {"on_each_member's_sign": {"agree": 3, "disagree": 0}, "on_each_pair's_order": {"agree": 0, "disagree": 0, "too_close_to_tell": 3}, "mean_difference": 0.42, "mean_absolute_difference_as_percent_of_the_mean_size": 25.1, "mean_absolute_difference_in_changes_between_members_as_percent_of_their_mean_size": null}, "TASK against HSE06": {"on_each_member's_sign": {"agree": 3, "disagree": 0}, "on_each_pair's_order": {"agree": 0, "disagree": 0, "too_close_to_tell": 3}, "mean_difference": 0.0, "mean_absolute_difference_as_percent_of_the_mean_size": 0.0, "mean_absolute_difference_in_changes_between_members_as_percent_of_their_mean_size": null}, "r²SCAN against HSE06": {"on_each_member's_sign": {"agree": 3, "disagree": 0}, "on_each_pair's_order": {"agree": 0, "disagree": 0, "too_close_to_tell": 3}, "mean_difference": -0.267, "mean_absolute_difference_as_percent_of_the_mean_size": 15.9, "mean_absolute_difference_in_changes_between_members_as_percent_of_their_mean_size": null}}}, {"quantity": "the level 0/−2 with the passivant, in eV over the valence edge of Si₀.₇₅Ge₀.₂₅", "methods_and_checks": ["Plane-wave PAW DFT, with waves that fade out about a cutoff of 510 eV and end at 561, the one k-point (¼, ¼, ¼) and 0.01 eV of Gaussian smearing. The meta-GGA r²SCAN and the screened hybrid HSE06 each relaxed all the atoms, at a fixed lattice. The learned potential PET-MAD proposed the forms. Each defect is in its lowest held charge, and a group such as OH is whole unless a note says otherwise. A layer's band edges are calculated apart, in the same functional on a k-mesh, and lined up by the potential at its inner atoms. They are the bulk material's, and lack a thin layer's confinement, though a monolayer's are those of the lone sheet. A crystal's have r²SCAN's shift from spin–orbit coupling, which nothing else has, and a glass's lie in the tails of its bands. Against 10 measured activation energies of H₂'s reaction with dangling bonds and of the H's loss, with zero-point terms, HSE06 was 0.35 eV off on average (16% of their size). That missed our marks, but beat predicting no change between like cases. The others' mean misses were: HISS 0.36 eV (17%), r²SCAN 0.39 eV (18%). At the Si and Ge of a channel, its barriers counted from H₂ in the gas were on average 0.33 eV too low (21%), and its energies to free an H atom 0.48 eV too high (18%). Some of the measured barriers count from H₂ dissolved in the oxide, which could move that first error by 0.1 eV (6%) either way. Those are all in Si, SiGe, SiC or SiO₂, and no other material's, passivant's or step's energy was checked. r²SCAN's anharmonic X–H stretches were on average 2.6% from 12 measured ones, some of them on free surfaces. That failed our check, as it did no better between like cases than predicting no change. Against 10 measured levels of dangling bonds at Si and SiC under SiO₂, HSE06 was 0.58 eV off on average (28% of the gap). That failed our check, as it did no better between like cases than predicting no change. On Si its +1/0 levels were on average 0.31 eV too low (28%), and its 0/−1 levels 0.13 eV too high (12%). On SiC those of a C adatom over a second-layer C, which may not be the measured centre, were 2.01 eV too high (62%). Against 46 measured levels of main-group defects in bulk crystals, placed in the middle of such stacks' channels, HSE06 gave a value for 43, and was 0.13 eV off on average (7% of the gap). That missed our marks, but beat predicting no change between like cases. Against 24 measured levels of transition metals placed likewise, HSE06 was 0.18 eV off on average (13% of the gap). That passed our check. Against 7 measured valence offsets of heterojunctions, HSE06 was 0.12 eV off on average (23% of their size). That missed our marks, but beat predicting no change between like cases. HSE06's isotropic hyperfine couplings were a median of 22% from 9 measured ones. That missed our marks, but beat predicting no change between like cases. For Si₀.₇₅Ge₀.₂₅ on Si(001), the HSE06 barrier for holes from Si₀.₇₅Ge₀.₂₅ into Si, as a mean over its interfaces, is 0.04 eV (21%) over the median of 4 laboratories' measurements."], "members": [{"member": "at a depth of 0.7 Å (Si125, which was bonded to four Si)", "note": "In HSE06's charge −1 and −2 the passivant isn't bonded to B241, as it is in the rest. A level between the two sorts moves the passivant, which may have a barrier.", "HSE06": 1.06, "HISS": 1.39, "TASK": 1.01, "r²SCAN": 0.83}, {"member": "at a depth of 3.4 Å (Si145, which was bonded to four Si)", "note": "In HSE06's charge −1 and −2 the passivant isn't bonded to B241, as it is in the rest. A level between the two sorts moves the passivant, which may have a barrier.", "HSE06": 1.07, "HISS": 1.39, "TASK": 1.02, "r²SCAN": 0.84}, {"member": "at a depth of 7.5 Å (Si180, which was bonded to four Si)", "note": "In HSE06's charge −1 and −2 the passivant isn't bonded to B241, as it is in the rest. A level between the two sorts moves the passivant, which may have a barrier.", "HSE06": 1.06, "HISS": 1.39, "TASK": 1.01, "r²SCAN": 0.84}], "agreement": {"margin": 0.05, "HISS against HSE06": {"on_each_member's_sign": {"agree": 3, "disagree": 0}, "on_each_pair's_order": {"agree": 0, "disagree": 0, "too_close_to_tell": 3}, "mean_difference": 0.327, "mean_absolute_difference_as_percent_of_the_mean_size": 30.7, "mean_absolute_difference_in_changes_between_members_as_percent_of_their_mean_size": null}, "TASK against HSE06": {"on_each_member's_sign": {"agree": 3, "disagree": 0}, "on_each_pair's_order": {"agree": 0, "disagree": 0, "too_close_to_tell": 3}, "mean_difference": -0.05, "mean_absolute_difference_as_percent_of_the_mean_size": 4.7, "mean_absolute_difference_in_changes_between_members_as_percent_of_their_mean_size": null}, "r²SCAN against HSE06": {"on_each_member's_sign": {"agree": 3, "disagree": 0}, "on_each_pair's_order": {"agree": 0, "disagree": 0, "too_close_to_tell": 3}, "mean_difference": -0.227, "mean_absolute_difference_as_percent_of_the_mean_size": 21.3, "mean_absolute_difference_in_changes_between_members_as_percent_of_their_mean_size": null}}}, {"quantity": "the level −1/−2 with the passivant, in eV over the valence edge of Si₀.₇₅Ge₀.₂₅", "methods_and_checks": ["Plane-wave PAW DFT, with waves that fade out about a cutoff of 510 eV and end at 561, the one k-point (¼, ¼, ¼) and 0.01 eV of Gaussian smearing. The meta-GGA r²SCAN and the screened hybrid HSE06 each relaxed all the atoms, at a fixed lattice. The learned potential PET-MAD proposed the forms. Each defect is in its lowest held charge, and a group such as OH is whole unless a note says otherwise. A layer's band edges are calculated apart, in the same functional on a k-mesh, and lined up by the potential at its inner atoms. They are the bulk material's, and lack a thin layer's confinement, though a monolayer's are those of the lone sheet. A crystal's have r²SCAN's shift from spin–orbit coupling, which nothing else has, and a glass's lie in the tails of its bands. Against 10 measured activation energies of H₂'s reaction with dangling bonds and of the H's loss, with zero-point terms, HSE06 was 0.35 eV off on average (16% of their size). That missed our marks, but beat predicting no change between like cases. The others' mean misses were: HISS 0.36 eV (17%), r²SCAN 0.39 eV (18%). At the Si and Ge of a channel, its barriers counted from H₂ in the gas were on average 0.33 eV too low (21%), and its energies to free an H atom 0.48 eV too high (18%). Some of the measured barriers count from H₂ dissolved in the oxide, which could move that first error by 0.1 eV (6%) either way. Those are all in Si, SiGe, SiC or SiO₂, and no other material's, passivant's or step's energy was checked. r²SCAN's anharmonic X–H stretches were on average 2.6% from 12 measured ones, some of them on free surfaces. That failed our check, as it did no better between like cases than predicting no change. Against 10 measured levels of dangling bonds at Si and SiC under SiO₂, HSE06 was 0.58 eV off on average (28% of the gap). That failed our check, as it did no better between like cases than predicting no change. On Si its +1/0 levels were on average 0.31 eV too low (28%), and its 0/−1 levels 0.13 eV too high (12%). On SiC those of a C adatom over a second-layer C, which may not be the measured centre, were 2.01 eV too high (62%). Against 46 measured levels of main-group defects in bulk crystals, placed in the middle of such stacks' channels, HSE06 gave a value for 43, and was 0.13 eV off on average (7% of the gap). That missed our marks, but beat predicting no change between like cases. Against 24 measured levels of transition metals placed likewise, HSE06 was 0.18 eV off on average (13% of the gap). That passed our check. Against 7 measured valence offsets of heterojunctions, HSE06 was 0.12 eV off on average (23% of their size). That missed our marks, but beat predicting no change between like cases. HSE06's isotropic hyperfine couplings were a median of 22% from 9 measured ones. That missed our marks, but beat predicting no change between like cases. For Si₀.₇₅Ge₀.₂₅ on Si(001), the HSE06 barrier for holes from Si₀.₇₅Ge₀.₂₅ into Si, as a mean over its interfaces, is 0.04 eV (21%) over the median of 4 laboratories' measurements."], "members": [{"member": "at a depth of 0.7 Å (Si125, which was bonded to four Si)", "note": "In HSE06 these two charges are never the lowest together. In HSE06's charge −1 and −2 the passivant isn't bonded to B241, as it is in the rest. A level between the two sorts moves the passivant, which may have a barrier.", "HSE06": 0.45, "HISS": 0.68, "TASK": 0.34, "r²SCAN": 0.26}, {"member": "at a depth of 3.4 Å (Si145, which was bonded to four Si)", "note": "In HSE06 these two charges are never the lowest together. In HSE06's charge −1 and −2 the passivant isn't bonded to B241, as it is in the rest. A level between the two sorts moves the passivant, which may have a barrier.", "HSE06": 0.46, "HISS": 0.68, "TASK": 0.35, "r²SCAN": 0.27}, {"member": "at a depth of 7.5 Å (Si180, which was bonded to four Si)", "note": "In HSE06 these two charges are never the lowest together. In HSE06's charge −1 and −2 the passivant isn't bonded to B241, as it is in the rest. A level between the two sorts moves the passivant, which may have a barrier.", "HSE06": 0.45, "HISS": 0.69, "TASK": 0.35, "r²SCAN": 0.26}], "agreement": {"margin": 0.05, "HISS against HSE06": {"on_each_member's_sign": {"agree": 3, "disagree": 0}, "on_each_pair's_order": {"agree": 0, "disagree": 0, "too_close_to_tell": 3}, "mean_difference": 0.23, "mean_absolute_difference_as_percent_of_the_mean_size": 50.7, "mean_absolute_difference_in_changes_between_members_as_percent_of_their_mean_size": null}, "TASK against HSE06": {"on_each_member's_sign": {"agree": 3, "disagree": 0}, "on_each_pair's_order": {"agree": 0, "disagree": 0, "too_close_to_tell": 3}, "mean_difference": -0.107, "mean_absolute_difference_as_percent_of_the_mean_size": 23.5, "mean_absolute_difference_in_changes_between_members_as_percent_of_their_mean_size": null}, "r²SCAN against HSE06": {"on_each_member's_sign": {"agree": 3, "disagree": 0}, "on_each_pair's_order": {"agree": 0, "disagree": 0, "too_close_to_tell": 3}, "mean_difference": -0.19, "mean_absolute_difference_as_percent_of_the_mean_size": 41.9, "mean_absolute_difference_in_changes_between_members_as_percent_of_their_mean_size": null}}}]}